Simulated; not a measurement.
{"formula": "Ba2CaS3", "space_group": "Immm", "property": "band gap", "method": {"name": "HSE06, without phonons or spin–orbit coupling, but for the values that name the coupling", "program": "dft", "known_error": "In our tests on 150 semiconductors to which it gave 1 to 4 eV, HSE06 missed the measured gap by 0.3 eV on average, and was up to about 1 eV too narrow in ionic ones."}, "notes": ["Coordinates of k are in the reciprocal axes of the conventional cell."], "structure": {"cell": {"a": 4.321, "b": 6.219, "c": 13.119}, "sites": [["Ba", "4i", 0, 0, 0.3318], ["Ca", "2a", 0, 0, 0], ["S", "2d", 0.5, 0, 0.5], ["S", "4j", 0.5, 0, 0.1497]], "relaxed_in": "r²SCAN+rVV10", "starting_structure": "a calculated one from the Alexandria database"}, "values": {"band_gap_eV": 3.11, "gap_type": "indirect", "valence_top_at": "Γ", "conduction_bottom_at": "zone-boundary point k = (0, 0, 1)", "least_direct_gap_eV": 3.21, "least_direct_gap_at": "zone-boundary point k = (0, 0, 1)", "band_gap_with_spin_orbit_eV": 3.07}, "ground_state": {"method": "r²SCAN+rVV10", "program": "dft", "energy_above_hull_meV_per_atom": 62, "band_gap_eV": 2.5, "magnetic_order": "none"}, "notes_on_the_results": {"notes": ["The gap with spin–orbit coupling is HSE06's, less the 0.04 eV that the coupling takes from the gap in r²SCAN on this structure."]}, "run_times": {"this_property": ["HSE06 single point with band energies (6 atoms, 48 k-points, bands at 7 k-points): 11 s on 16 vCPUs (Intel Xeon).", "r²SCAN single point, 2 runs (6 atoms): 7 s (48 k-points) and 12 s (240 k-points) on 4 vCPUs (Intel Xeon).", "r²SCAN single point with band energies, 2 runs (6 atoms, 48 k-points): 8 s (bands at 25 k-points) and 16 s (bands at 78 k-points) on 4 vCPUs (Intel Xeon).", "r²SCAN+SOC single point with band energies (6 atoms, 48 k-points, with a search for the band edges over many further k-points): 13 s on 16 vCPUs (Intel Xeon).", "Together these used 9.3 vCPU-minutes.", "Of these, the runs added for a study of the band edges with spin–orbit coupling (methods run: r²SCAN, r²SCAN+SOC) used 6.3 vCPU-minutes.", "A calculation may also rest on runs that weren't added for it."]}}